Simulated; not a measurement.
{"formula": "Li2EuGeO4", "space_group": "I-42m", "property": "relaxed structure and formation energy", "method": {"name": "r²SCAN", "program": "dft", "known_error": "On oxides and halides in our tests, it missed measured formation enthalpies by 0.07 eV per atom and volumes by 1% on average. Its competing phases and elements may have used any of our builds. Put on one zero, their energies agreed within 0.13 meV per atom in nine of ten, but about one magnetic run in fifty ended in another state."}, "notes": ["A learned potential took the relaxation's first steps, and DFT finished it. No distortion of lower symmetry was looked for, except any that an order of spins or orbitals brings, so the crystal may be unstable against one.", "The hull is built from a list of measured and predicted phases of these elements, in the same method. Most of those were relaxed by a learned potential and then loosely by DFT, which in a few left the potential's cell as it was.", "Our list of phases has no other structure of this formula, so none was compared.", "r²SCAN can make the volume of a compound of divalent Eu 5% too small.", "r²SCAN can choose the wrong magnetic order, or give one to a crystal that really has none."], "caution": "Some of these results are doubtful; see the notes after them.", "structure": {"cell": {"a": 5.243, "c": 6.777}, "sites": [["Li", "4d", 0, 0.5, 0.25], ["Eu", "2a", 0, 0, 0], ["Ge", "2b", 0, 0, 0.5], ["O", "8i", 0.1939, 0.1939, 0.3485]], "relaxed_in": "r²SCAN", "before_relaxation": {"source": "a calculated one, made by putting other elements into a structure from the Materials Project or the Crystallography Open Database and relaxing it with the learned potential PET-OMat", "space_group": "I-42m", "cell": {"a": 5.29, "c": 6.908}, "sites": [["Li", "4d", 0, 0.5, 0.25], ["Eu", "2a", 0, 0, 0], ["Ge", "2b", 0, 0, 0.5], ["O", "8i", 0.1956, 0.1956, 0.3503]]}}, "values": {"formation_energy_eV_per_atom": -2.405, "energy_above_hull_meV_per_atom": 27, "cohesive_energy_eV_per_atom": 4.98, "band_gap_eV": 0.17, "gap_is_direct": false, "least_direct_gap_eV": 0.22, "density_g_per_cm3": 5.39, "volume_Å3_per_atom": 11.65, "magnetic_order": "ferromagnetic", "kind_of_order_is_decided_in_this_method": true, "net_moment_μB_per_formula_unit": 7.0, "dimensions_of_bonding": 3, "is_polar": false, "nearest_neighbours_Å": {"Ge–O": 1.77, "Li–O": 2.01, "Eu–O": 2.49}, "neighbours": {"Li": "4 O at 2.01 Å [LiO₄, with angles of 96 and 141°]", "Eu": "8 O (4 at 2.49 and 4 at 2.77 Å) [EuO₈ triangular dodecahedron]", "Ge": "4 O at 1.77 Å [GeO₄ tetrahedron]", "O": "1 Ge at 1.77 Å, 2 Li at 2.01 Å and 2 Eu at 2.49 and 2.77 Å"}, "shortest_distances_of_other_pairs_Å": {"Li–Eu": 3.12, "Li–Ge": 3.12, "Li–Li": 3.39, "Eu–Ge": 3.39}, "lowest_mixture_of_other_formulas": [{"formula": "Li4GeO4", "space_group": "Cmcm", "share_of_atoms": 0.562, "formation_energy_eV_per_atom": -2.148, "structure_is_from": "the Materials Project"}, {"formula": "Eu3GeO6", "space_group": "Cmc2_1", "share_of_atoms": 0.417, "formation_energy_eV_per_atom": -2.935, "structure_is_by_analogy": true}, {"formula": "Ge", "share_of_atoms": 0.021}], "energy_above_that_mixture_meV_per_atom": 27}, "notes_on_the_results": {"notes": ["Through its 4 O, Li shares edges with 4 Eu, and corners with 4 Li (Li–O–Li 134°) and 4 Ge. Through its 8 O, Eu shares edges with 8 Li and 2 Ge, and corners with 8 Eu and 4 Ge. Through its 4 O, Ge shares edges with 2 Eu, and corners with 8 Li and 4 Eu.", "The formation energy is relative to bcc Li, distorted bcc Eu (antiferromagnetic in r²SCAN), diamond Ge and O₂ molecules.", "The relaxed crystal is itself among the listed phases, one built by analogy with a form of Li₂CaGeO₄.", "Going by its formulas, the lowest mixture of competing phases holds more trivalent Eu than the crystal does. r²SCAN binds that ion too weakly, and so puts the crystal too low against that mixture.", "The band gap is indirect, from the zone-boundary point k = (0.5, 0, 0.5) to Γ. Both edges of the gap belong to the majority spin. The least direct gap within one spin lies at Γ. r²SCAN puts europium's filled 4f states too high, so the real gap may be much wider than r²SCAN's. Here k is in the reciprocal axes of the conventional cell."]}, "run_times": {"relaxation_and_ground_state": ["r²SCAN single point, 8 runs (spin-polarised): from 10 s (8 atoms, 5×5×5 k-mesh) to 28 s (16 atoms, 96 k-points, light settings) on 4 vCPUs (Intel Xeon), summing to 2.4 min.", "r²SCAN single point, 5 runs (spin-polarised): from 7 s (16 atoms, 108 k-points, light settings) to 33 s (32 atoms, 128 k-points) on 16 vCPUs, summing to 71 s.", "r²SCAN relaxation (8 atoms, 192 k-points, spin-polarised, 6 steps): 27 s on 4 vCPUs (Intel Xeon).", "r²SCAN single point with band energies (8 atoms, 8×8×8 k-mesh, bands at 114 k-points, spin-polarised): 18 s on 16 vCPUs (Intel Xeon).", "r²SCAN single point with band energies (8 atoms, 8×8×8 k-mesh, bands at 9 k-points, spin-polarised): 26 s on 4 vCPUs (Intel Xeon).", "Together these used 37 vCPU-minutes."]}}